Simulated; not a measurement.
{"formula": "Sr2Rh2Ge", "space_group": "Fdd2", "property": "electric field gradients and quadrupole couplings", "method": {"name": "r²SCAN", "program": "dft", "known_error": "In our tests on 74 crystals, 83 quadrupole couplings of various elements lay typically 10% from the measured ones, and within 25% four times in five, though small ones can be far off."}, "notes": ["The gradients are for atoms at rest. Vzz is the tensor's principal value of largest size. A coupling is the size of eQVzz/h, for the isotope's tabulated quadrupole moment Q (Stone, IAEA, INDC(NDS)-0833, 2021)."], "caution": "Some of these results are doubtful; see the notes after them.", "values": {"sites": {"Sr": {"Vzz_1e21_V_per_m2": -8.91, "asymmetry": 0.75, "isotope": "87Sr", "quadrupole_coupling_size_MHz": 65.7, "highest_NQR_line_MHz": 10.4}, "Rh": {"Vzz_1e21_V_per_m2": -10.1, "asymmetry": 0.18}, "Ge": {"Vzz_1e21_V_per_m2": -10.4, "asymmetry": 0.52, "Vzz_axis": "at 19° to its shortest bond (to Rh)", "isotope": "73Ge", "quadrupole_coupling_size_MHz": 49.3, "highest_NQR_line_MHz": 8.03}}}, "structure": {"cell": {"a": 10.41, "b": 15.026, "c": 5.941}, "sites": [["Sr", "16b", 0.0791, 0.2013, 0], ["Rh", "16b", 0.0942, 0.1299, 0.4917], ["Ge", "8a", 0, 0, 0.2963]], "relaxed_in": "r²SCAN", "starting_structure": "a guess, made by putting other elements into another crystal's structure, and relaxing or resizing it with learned potentials"}, "ground_state": {"method": "r²SCAN", "program": "dft", "energy_above_hull_meV_per_atom": 0, "magnetic_order": "none"}, "notes_on_the_results": {"notes": ["By Löwdin's projections, Ge's p orbital along the axis of Vzz holds 1.03 electrons, and the two across it 0.94 each on average. These counts move charge from anions to cations, so they compare only between sites with like neighbours, and to about 0.03 electron. In our tests an imbalance of under 0.2 electron followed the gradient poorly.", "At Sr and Rh, a coarser mesh of k-points may change the gradient by up to a quarter, or by 0.04 × 10²¹ V/m² where it is small."]}, "run_times": {"this_property": ["r²SCAN single point with electric field gradients, 2 runs (10 atoms): 25 s (864 k-points) and 43 s (2,025 k-points) on 16 vCPUs (AMD EPYC).", "r²SCAN single point (10 atoms, 480 k-points): 21 s on 16 vCPUs (AMD EPYC).", "Together these used 24 vCPU-minutes."]}}